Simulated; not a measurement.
{"series": "A film of a polar (Pca2₁) fluorite-type crystal (001), 8 cation planes thick, at the polar bulk's lattice, between W(110) electrodes, with 1/2 O removed and 1/2 N added for each outermost cation at the top face", "what_changes": "the film", "about": "These values are gathered from the members' own records, and the series may have further members that aren't given here. A pair of members is compared in the methods that have both. The methods disagree on it if two put it in opposite orders, each by more than any stated margin, and it's otherwise too close to tell if one is within that margin. Signs are counted likewise. A percentage is null where the mean size is within the margin. Agreement between methods doesn't show that they're right.", "quantities": [{"quantity": "the electron barrier at the top electrode, with the polarisation pointing towards it, with HSE06's band edges, in eV", "methods_and_checks": ["Each is a shorted, periodic stack at 0 K, relaxed in r²SCAN+rVV10 in VASP from one domain, with interfaces that the learned potential PET-MAD proposed. The other methods are single points on that structure. The electrodes are strained onto the film, by amounts and in cells that can differ between members. An alloy is one ordered arrangement. A stack with an electrode of pure Fe, Co or Ni has collinear spin, and any other has no spin, even if it's magnetic. A barrier is the distance from the Fermi level to the film's band edge, extrapolated to its outermost cations along the straight line of the electrostatic potential at its middle's atoms, whose slope is the field. In a polar (001) fluorite that line is fitted with a tail from each face, which falls to 31% a plane, so its field is the one that the middle would have without the faces' distortions. The values with HSE06's edges are r²SCAN+rVV10's, moved by HSE06's shift of the edge in the film's bulk, so for one bulk their changes are r²SCAN+rVV10's own. These ideal interfaces miss our marks against measured ones, which are rough, oxidised and full of defects. Our 52 barriers with HSE06's edges are a mean of 0.6 eV (28%) off, counting three that we couldn't calculate as wholly wrong, and their changes between electrodes 0.47 eV (94%), with 71% of signs right. In GaN the Fermi level always came out too near the valence band, by up to 1.2 eV. In our own tests, HSE06 in the whole stack differed from its edges alone by a mean of 0.15 eV, and by up to 0.7 (25%). An electrode twice as thick moved two stacks' barriers by up to 0.07 eV (3%), and Quantum ESPRESSO matched VASP's PBEsol barriers to a mean of 0.01 eV (under 1%). Faces of nearly the same energy can have very different barriers, and the search can miss a lower one. Between HfO₂, Hf₀.₅Zr₀.₅O₂ and ZrO₂ on one electrode, beyond the usual shift between those films, 30% of the barriers differed by over 0.25 eV (14% of their mean), and the worst by 2.5 eV, which can reverse the change on switching. So such a difference may come from the face that was found, and not from the film or electrode."], "members": [{"member": "HfO₂", "note": "Its cell has 79 Å², with an electrode strained by up to 2%. The film is reconstructed at the face that the polarisation points towards, which can move a barrier by several tenths of an eV.", "HSE06's edges on r²SCAN+rVV10's line-up": 1.81}, {"member": "Hf₀.₅Zr₀.₅O₂", "note": "Its cell has 79 Å², with an electrode strained by up to 2%. The film is reconstructed at the face that the polarisation points towards, which can move a barrier by several tenths of an eV. It has doubts on the k-mesh.", "HSE06's edges on r²SCAN+rVV10's line-up": 1.69}, {"member": "ZrO₂", "note": "Its cell has 80 Å², with an electrode strained by up to 3%.", "HSE06's edges on r²SCAN+rVV10's line-up": 1.75}]}, {"quantity": "the electron barrier at the top electrode, with the polarisation pointing towards it, in eV", "methods_and_checks": ["Each is a shorted, periodic stack at 0 K, relaxed in r²SCAN+rVV10 in VASP from one domain, with interfaces that the learned potential PET-MAD proposed. The other methods are single points on that structure. The electrodes are strained onto the film, by amounts and in cells that can differ between members. An alloy is one ordered arrangement. A stack with an electrode of pure Fe, Co or Ni has collinear spin, and any other has no spin, even if it's magnetic. A barrier is the distance from the Fermi level to the film's band edge, extrapolated to its outermost cations along the straight line of the electrostatic potential at its middle's atoms, whose slope is the field. In a polar (001) fluorite that line is fitted with a tail from each face, which falls to 31% a plane, so its field is the one that the middle would have without the faces' distortions. These ideal interfaces miss our marks against measured ones, which are rough, oxidised and full of defects. Our 52 barriers with HSE06's edges are a mean of 0.6 eV (28%) off, counting three that we couldn't calculate as wholly wrong, and their changes between electrodes 0.47 eV (94%), with 71% of signs right. In GaN the Fermi level always came out too near the valence band, by up to 1.2 eV. In our own tests, HSE06 in the whole stack differed from its edges alone by a mean of 0.15 eV, and by up to 0.7 (25%). An electrode twice as thick moved two stacks' barriers by up to 0.07 eV (3%), and Quantum ESPRESSO matched VASP's PBEsol barriers to a mean of 0.01 eV (under 1%). Faces of nearly the same energy can have very different barriers, and the search can miss a lower one. Between HfO₂, Hf₀.₅Zr₀.₅O₂ and ZrO₂ on one electrode, beyond the usual shift between those films, 30% of the barriers differed by over 0.25 eV (14% of their mean), and the worst by 2.5 eV, which can reverse the change on switching. So such a difference may come from the face that was found, and not from the film or electrode."], "members": [{"member": "HfO₂", "note": "Its cell has 79 Å², with an electrode strained by up to 2%. The film is reconstructed at the face that the polarisation points towards, which can move a barrier by several tenths of an eV.", "r²SCAN+rVV10": 1.38, "PBEsol": 1.18, "LDA": 1.11, "RPBE": 1.28, "TASK": 1.78}, {"member": "Hf₀.₅Zr₀.₅O₂", "note": "Its cell has 79 Å², with an electrode strained by up to 2%. The film is reconstructed at the face that the polarisation points towards, which can move a barrier by several tenths of an eV. It has doubts on the k-mesh.", "r²SCAN+rVV10": 1.27, "PBEsol": 1.06, "LDA": 1.0, "RPBE": 1.12, "TASK": 1.57}, {"member": "ZrO₂", "note": "Its cell has 80 Å², with an electrode strained by up to 3%.", "r²SCAN+rVV10": 1.34, "PBEsol": 1.12, "LDA": 1.07, "RPBE": 1.18, "TASK": 1.63}], "agreement": {"margin": 0.05, "all methods": {"on_each_member's_sign": {"agree": 3, "disagree": 0}, "on_each_pair's_order": {"agree": 2, "disagree": 0, "too_close_to_tell": 1}}, "PBEsol against r²SCAN+rVV10": {"on_each_member's_sign": {"agree": 3, "disagree": 0}, "on_each_pair's_order": {"agree": 2, "disagree": 0, "too_close_to_tell": 1}, "mean_difference": -0.21, "mean_absolute_difference_as_percent_of_the_mean_size": 15.8, "mean_absolute_difference_in_changes_between_members_as_percent_of_their_mean_size": 18.2}, "LDA against r²SCAN+rVV10": {"on_each_member's_sign": {"agree": 3, "disagree": 0}, "on_each_pair's_order": {"agree": 2, "disagree": 0, "too_close_to_tell": 1}, "mean_difference": -0.27, "mean_absolute_difference_as_percent_of_the_mean_size": 20.3, "mean_absolute_difference_in_changes_between_members_as_percent_of_their_mean_size": 0.0}, "RPBE against r²SCAN+rVV10": {"on_each_member's_sign": {"agree": 3, "disagree": 0}, "on_each_pair's_order": {"agree": 2, "disagree": 0, "too_close_to_tell": 1}, "mean_difference": -0.137, "mean_absolute_difference_as_percent_of_the_mean_size": 10.3, "mean_absolute_difference_in_changes_between_members_as_percent_of_their_mean_size": 54.5}, "TASK against r²SCAN+rVV10": {"on_each_member's_sign": {"agree": 3, "disagree": 0}, "on_each_pair's_order": {"agree": 2, "disagree": 0, "too_close_to_tell": 1}, "mean_absolute_difference_as_percent_of_the_mean_size": 24.8, "mean_absolute_difference_in_changes_between_members_as_percent_of_their_mean_size": 100.0}}}, {"quantity": "the electron barrier at the top electrode, with the polarisation pointing away from it, with HSE06's band edges, in eV", "methods_and_checks": ["Each is a shorted, periodic stack at 0 K, relaxed in r²SCAN+rVV10 in VASP from one domain, with interfaces that the learned potential PET-MAD proposed. The other methods are single points on that structure. The electrodes are strained onto the film, by amounts and in cells that can differ between members. An alloy is one ordered arrangement. A stack with an electrode of pure Fe, Co or Ni has collinear spin, and any other has no spin, even if it's magnetic. A barrier is the distance from the Fermi level to the film's band edge, extrapolated to its outermost cations along the straight line of the electrostatic potential at its middle's atoms, whose slope is the field. In a polar (001) fluorite that line is fitted with a tail from each face, which falls to 31% a plane, so its field is the one that the middle would have without the faces' distortions. The values with HSE06's edges are r²SCAN+rVV10's, moved by HSE06's shift of the edge in the film's bulk, so for one bulk their changes are r²SCAN+rVV10's own. These ideal interfaces miss our marks against measured ones, which are rough, oxidised and full of defects. Our 52 barriers with HSE06's edges are a mean of 0.6 eV (28%) off, counting three that we couldn't calculate as wholly wrong, and their changes between electrodes 0.47 eV (94%), with 71% of signs right. In GaN the Fermi level always came out too near the valence band, by up to 1.2 eV. In our own tests, HSE06 in the whole stack differed from its edges alone by a mean of 0.15 eV, and by up to 0.7 (25%). An electrode twice as thick moved two stacks' barriers by up to 0.07 eV (3%), and Quantum ESPRESSO matched VASP's PBEsol barriers to a mean of 0.01 eV (under 1%). Faces of nearly the same energy can have very different barriers, and the search can miss a lower one. Between HfO₂, Hf₀.₅Zr₀.₅O₂ and ZrO₂ on one electrode, beyond the usual shift between those films, 30% of the barriers differed by over 0.25 eV (14% of their mean), and the worst by 2.5 eV, which can reverse the change on switching. So such a difference may come from the face that was found, and not from the film or electrode."], "members": [{"member": "HfO₂", "note": "Its cell has 79 Å², with an electrode strained by up to 2%. The film is reconstructed at the face that the polarisation points towards, which can move a barrier by several tenths of an eV.", "HSE06's edges on r²SCAN+rVV10's line-up": 2.22}, {"member": "Hf₀.₅Zr₀.₅O₂", "note": "Its cell has 79 Å², with an electrode strained by up to 2%. The film is reconstructed at the face that the polarisation points towards, which can move a barrier by several tenths of an eV. It has doubts on the k-mesh.", "HSE06's edges on r²SCAN+rVV10's line-up": 2.02}, {"member": "ZrO₂", "note": "Its cell has 80 Å², with an electrode strained by up to 3%.", "HSE06's edges on r²SCAN+rVV10's line-up": 1.87}]}, {"quantity": "the electron barrier at the top electrode, with the polarisation pointing away from it, in eV", "methods_and_checks": ["Each is a shorted, periodic stack at 0 K, relaxed in r²SCAN+rVV10 in VASP from one domain, with interfaces that the learned potential PET-MAD proposed. The other methods are single points on that structure. The electrodes are strained onto the film, by amounts and in cells that can differ between members. An alloy is one ordered arrangement. A stack with an electrode of pure Fe, Co or Ni has collinear spin, and any other has no spin, even if it's magnetic. A barrier is the distance from the Fermi level to the film's band edge, extrapolated to its outermost cations along the straight line of the electrostatic potential at its middle's atoms, whose slope is the field. In a polar (001) fluorite that line is fitted with a tail from each face, which falls to 31% a plane, so its field is the one that the middle would have without the faces' distortions. These ideal interfaces miss our marks against measured ones, which are rough, oxidised and full of defects. Our 52 barriers with HSE06's edges are a mean of 0.6 eV (28%) off, counting three that we couldn't calculate as wholly wrong, and their changes between electrodes 0.47 eV (94%), with 71% of signs right. In GaN the Fermi level always came out too near the valence band, by up to 1.2 eV. In our own tests, HSE06 in the whole stack differed from its edges alone by a mean of 0.15 eV, and by up to 0.7 (25%). An electrode twice as thick moved two stacks' barriers by up to 0.07 eV (3%), and Quantum ESPRESSO matched VASP's PBEsol barriers to a mean of 0.01 eV (under 1%). Faces of nearly the same energy can have very different barriers, and the search can miss a lower one. Between HfO₂, Hf₀.₅Zr₀.₅O₂ and ZrO₂ on one electrode, beyond the usual shift between those films, 30% of the barriers differed by over 0.25 eV (14% of their mean), and the worst by 2.5 eV, which can reverse the change on switching. So such a difference may come from the face that was found, and not from the film or electrode."], "members": [{"member": "HfO₂", "note": "Its cell has 79 Å², with an electrode strained by up to 2%. The film is reconstructed at the face that the polarisation points towards, which can move a barrier by several tenths of an eV.", "r²SCAN+rVV10": 1.8, "PBEsol": 1.52, "LDA": 1.44, "RPBE": 1.65, "TASK": 2.28}, {"member": "Hf₀.₅Zr₀.₅O₂", "note": "Its cell has 79 Å², with an electrode strained by up to 2%. The film is reconstructed at the face that the polarisation points towards, which can move a barrier by several tenths of an eV. It has doubts on the k-mesh.", "r²SCAN+rVV10": 1.6, "PBEsol": 1.35, "LDA": 1.28, "RPBE": 1.41, "TASK": 1.92}, {"member": "ZrO₂", "note": "Its cell has 80 Å², with an electrode strained by up to 3%.", "r²SCAN+rVV10": 1.46, "PBEsol": 1.22, "LDA": 1.17, "RPBE": 1.27, "TASK": 1.77}], "agreement": {"margin": 0.05, "all methods": {"on_each_member's_sign": {"agree": 3, "disagree": 0}, "on_each_pair's_order": {"agree": 3, "disagree": 0}}, "PBEsol against r²SCAN+rVV10": {"on_each_member's_sign": {"agree": 3, "disagree": 0}, "on_each_pair's_order": {"agree": 3, "disagree": 0}, "mean_difference": -0.257, "mean_absolute_difference_as_percent_of_the_mean_size": 15.8, "mean_absolute_difference_in_changes_between_members_as_percent_of_their_mean_size": 11.8}, "LDA against r²SCAN+rVV10": {"on_each_member's_sign": {"agree": 3, "disagree": 0}, "on_each_pair's_order": {"agree": 3, "disagree": 0}, "mean_difference": -0.323, "mean_absolute_difference_as_percent_of_the_mean_size": 20.0, "mean_absolute_difference_in_changes_between_members_as_percent_of_their_mean_size": 20.6}, "RPBE against r²SCAN+rVV10": {"on_each_member's_sign": {"agree": 3, "disagree": 0}, "on_each_pair's_order": {"agree": 3, "disagree": 0}, "mean_difference": -0.177, "mean_absolute_difference_as_percent_of_the_mean_size": 10.9, "mean_absolute_difference_in_changes_between_members_as_percent_of_their_mean_size": 11.8}, "TASK against r²SCAN+rVV10": {"on_each_member's_sign": {"agree": 3, "disagree": 0}, "on_each_pair's_order": {"agree": 3, "disagree": 0}, "mean_difference": 0.37, "mean_absolute_difference_as_percent_of_the_mean_size": 22.8, "mean_absolute_difference_in_changes_between_members_as_percent_of_their_mean_size": 50.0}}}, {"quantity": "the upward polarisation in the film's middle, as a share of the bulk's at the same strain, after relaxing from the upward state", "methods_and_checks": ["Each is a shorted, periodic stack at 0 K, relaxed in r²SCAN+rVV10 in VASP from one domain, with interfaces that the learned potential PET-MAD proposed. The other methods are single points on that structure. The electrodes are strained onto the film, by amounts and in cells that can differ between members. An alloy is one ordered arrangement. A stack with an electrode of pure Fe, Co or Ni has collinear spin, and any other has no spin, even if it's magnetic. The barriers' changes on switching also miss our mark. Eight are a mean of 0.7 eV (130%) from measured ones, which is worse than guessing no change. SrRuO₃'s screening length on BaTiO₃ is 2.1 and 3.4 times two measured ones. An electrode twice as thick moved two stacks' changes by 0.05 eV (14 and 10%). Faces of nearly the same energy can have very different barriers, and the search can miss a lower one. Between HfO₂, Hf₀.₅Zr₀.₅O₂ and ZrO₂ on one electrode, beyond the usual shift between those films, 30% of the barriers differed by over 0.25 eV (14% of their mean), and the worst by 2.5 eV, which can reverse the change on switching. So such a difference may come from the face that was found, and not from the film or electrode."], "members": [{"member": "HfO₂", "note": "Its cell has 79 Å², with an electrode strained by up to 2%. The film is reconstructed at the face that the polarisation points towards, which can move a barrier by several tenths of an eV.", "r²SCAN+rVV10": 0.94}, {"member": "Hf₀.₅Zr₀.₅O₂", "note": "Its cell has 79 Å², with an electrode strained by up to 2%. The film is reconstructed at the face that the polarisation points towards, which can move a barrier by several tenths of an eV. It has doubts on the k-mesh.", "r²SCAN+rVV10": 0.95}, {"member": "ZrO₂", "note": "Its cell has 80 Å², with an electrode strained by up to 3%.", "r²SCAN+rVV10": 0.94}]}, {"quantity": "the downward polarisation in the film's middle, as a share of the bulk's at the same strain, after relaxing from the downward state", "methods_and_checks": ["Each is a shorted, periodic stack at 0 K, relaxed in r²SCAN+rVV10 in VASP from one domain, with interfaces that the learned potential PET-MAD proposed. The other methods are single points on that structure. The electrodes are strained onto the film, by amounts and in cells that can differ between members. An alloy is one ordered arrangement. A stack with an electrode of pure Fe, Co or Ni has collinear spin, and any other has no spin, even if it's magnetic. The barriers' changes on switching also miss our mark. Eight are a mean of 0.7 eV (130%) from measured ones, which is worse than guessing no change. SrRuO₃'s screening length on BaTiO₃ is 2.1 and 3.4 times two measured ones. An electrode twice as thick moved two stacks' changes by 0.05 eV (14 and 10%). Faces of nearly the same energy can have very different barriers, and the search can miss a lower one. Between HfO₂, Hf₀.₅Zr₀.₅O₂ and ZrO₂ on one electrode, beyond the usual shift between those films, 30% of the barriers differed by over 0.25 eV (14% of their mean), and the worst by 2.5 eV, which can reverse the change on switching. So such a difference may come from the face that was found, and not from the film or electrode."], "members": [{"member": "HfO₂", "note": "Its cell has 79 Å², with an electrode strained by up to 2%. The film is reconstructed at the face that the polarisation points towards, which can move a barrier by several tenths of an eV.", "r²SCAN+rVV10": 1.08}, {"member": "Hf₀.₅Zr₀.₅O₂", "note": "Its cell has 79 Å², with an electrode strained by up to 2%. The film is reconstructed at the face that the polarisation points towards, which can move a barrier by several tenths of an eV. It has doubts on the k-mesh.", "r²SCAN+rVV10": 1.07}, {"member": "ZrO₂", "note": "Its cell has 80 Å², with an electrode strained by up to 3%.", "r²SCAN+rVV10": 1.08}]}, {"quantity": "the top electrode's electron barrier with the polarisation pointing away from it, less that with it pointing towards it, in eV", "methods_and_checks": ["Each is a shorted, periodic stack at 0 K, relaxed in r²SCAN+rVV10 in VASP from one domain, with interfaces that the learned potential PET-MAD proposed. The other methods are single points on that structure. The electrodes are strained onto the film, by amounts and in cells that can differ between members. An alloy is one ordered arrangement. A stack with an electrode of pure Fe, Co or Ni has collinear spin, and any other has no spin, even if it's magnetic. A barrier is the distance from the Fermi level to the film's band edge, extrapolated to its outermost cations along the straight line of the electrostatic potential at its middle's atoms, whose slope is the field. In a polar (001) fluorite that line is fitted with a tail from each face, which falls to 31% a plane, so its field is the one that the middle would have without the faces' distortions. A cubic electrode on a perovskite starts from one registry in both polarities, and otherwise each polarity has its own lowest interfaces. A change in their bonding can outweigh the imperfect screening, and reverse the sign. The barriers' changes on switching also miss our mark. Eight are a mean of 0.7 eV (130%) from measured ones, which is worse than guessing no change. SrRuO₃'s screening length on BaTiO₃ is 2.1 and 3.4 times two measured ones. An electrode twice as thick moved two stacks' changes by 0.05 eV (14 and 10%). Faces of nearly the same energy can have very different barriers, and the search can miss a lower one. Between HfO₂, Hf₀.₅Zr₀.₅O₂ and ZrO₂ on one electrode, beyond the usual shift between those films, 30% of the barriers differed by over 0.25 eV (14% of their mean), and the worst by 2.5 eV, which can reverse the change on switching. So such a difference may come from the face that was found, and not from the film or electrode."], "members": [{"member": "HfO₂", "note": "Its cell has 79 Å², with an electrode strained by up to 2%. The film is reconstructed at the face that the polarisation points towards, which can move a barrier by several tenths of an eV.", "r²SCAN+rVV10": 0.41, "PBEsol": 0.35, "RPBE": 0.37, "TASK": 0.5}, {"member": "Hf₀.₅Zr₀.₅O₂", "note": "Its cell has 79 Å², with an electrode strained by up to 2%. The film is reconstructed at the face that the polarisation points towards, which can move a barrier by several tenths of an eV. It has doubts on the k-mesh.", "r²SCAN+rVV10": 0.32, "PBEsol": 0.3, "RPBE": 0.29, "TASK": 0.35}, {"member": "ZrO₂", "note": "Its cell has 80 Å², with an electrode strained by up to 3%."}]}, {"quantity": "the top electrode's effective screening length, in Å", "methods_and_checks": ["Each is a shorted, periodic stack at 0 K, relaxed in r²SCAN+rVV10 in VASP from one domain, with interfaces that the learned potential PET-MAD proposed. The other methods are single points on that structure. The electrodes are strained onto the film, by amounts and in cells that can differ between members. An alloy is one ordered arrangement. A stack with an electrode of pure Fe, Co or Ni has collinear spin, and any other has no spin, even if it's magnetic. A barrier is the distance from the Fermi level to the film's band edge, extrapolated to its outermost cations along the straight line of the electrostatic potential at its middle's atoms, whose slope is the field. In a polar (001) fluorite that line is fitted with a tail from each face, which falls to 31% a plane, so its field is the one that the middle would have without the faces' distortions. The effective screening length is ε₀ times the barrier's change on switching, over the displacement field's. A cubic electrode on a perovskite starts from one registry in both polarities, and otherwise each polarity has its own lowest interfaces. A change in their bonding can outweigh the imperfect screening, and reverse the sign. The barriers' changes on switching also miss our mark. Eight are a mean of 0.7 eV (130%) from measured ones, which is worse than guessing no change. SrRuO₃'s screening length on BaTiO₃ is 2.1 and 3.4 times two measured ones. An electrode twice as thick moved two stacks' changes by 0.05 eV (14 and 10%). Faces of nearly the same energy can have very different barriers, and the search can miss a lower one. Between HfO₂, Hf₀.₅Zr₀.₅O₂ and ZrO₂ on one electrode, beyond the usual shift between those films, 30% of the barriers differed by over 0.25 eV (14% of their mean), and the worst by 2.5 eV, which can reverse the change on switching. So such a difference may come from the face that was found, and not from the film or electrode."], "members": [{"member": "HfO₂", "note": "Its cell has 79 Å², with an electrode strained by up to 2%. The film is reconstructed at the face that the polarisation points towards, which can move a barrier by several tenths of an eV.", "r²SCAN+rVV10": 0.033}, {"member": "Hf₀.₅Zr₀.₅O₂", "note": "Its cell has 79 Å², with an electrode strained by up to 2%. The film is reconstructed at the face that the polarisation points towards, which can move a barrier by several tenths of an eV. It has doubts on the k-mesh.", "r²SCAN+rVV10": 0.026}, {"member": "ZrO₂", "note": "Its cell has 80 Å², with an electrode strained by up to 3%."}]}, {"quantity": "the built-in voltage, as the top's electron barrier less the bottom's at no displacement field, in V", "methods_and_checks": ["Each is a shorted, periodic stack at 0 K, relaxed in r²SCAN+rVV10 in VASP from one domain, with interfaces that the learned potential PET-MAD proposed. The other methods are single points on that structure. The electrodes are strained onto the film, by amounts and in cells that can differ between members. An alloy is one ordered arrangement. A stack with an electrode of pure Fe, Co or Ni has collinear spin, and any other has no spin, even if it's magnetic. A barrier is the distance from the Fermi level to the film's band edge, extrapolated to its outermost cations along the straight line of the electrostatic potential at its middle's atoms, whose slope is the field. In a polar (001) fluorite that line is fitted with a tail from each face, which falls to 31% a plane, so its field is the one that the middle would have without the faces' distortions. The four built-in voltages that we checked against measurements were a mean of 1.3 V (about 190%) off, and two had the wrong sign. Faces of nearly the same energy can have very different barriers, and the search can miss a lower one. Between HfO₂, Hf₀.₅Zr₀.₅O₂ and ZrO₂ on one electrode, beyond the usual shift between those films, 30% of the barriers differed by over 0.25 eV (14% of their mean), and the worst by 2.5 eV, which can reverse the change on switching. So such a difference may come from the face that was found, and not from the film or electrode."], "members": [{"member": "HfO₂", "note": "Its cell has 79 Å², with an electrode strained by up to 2%. The film is reconstructed at the face that the polarisation points towards, which can move a barrier by several tenths of an eV.", "r²SCAN+rVV10": -0.44, "PBEsol": -0.39, "LDA": -0.38, "RPBE": -0.4, "TASK": -0.48}, {"member": "Hf₀.₅Zr₀.₅O₂", "note": "Its cell has 79 Å², with an electrode strained by up to 2%. The film is reconstructed at the face that the polarisation points towards, which can move a barrier by several tenths of an eV. It has doubts on the k-mesh.", "PBEsol": -0.29, "LDA": -0.29, "RPBE": -0.3, "TASK": -0.35}, {"member": "ZrO₂", "note": "Its cell has 80 Å², with an electrode strained by up to 3%."}]}, {"quantity": "the energy polarised upwards less downwards, in J/m²", "methods_and_checks": ["Each is a shorted, periodic stack at 0 K, relaxed in r²SCAN+rVV10 in VASP from one domain, with interfaces that the learned potential PET-MAD proposed. The other methods are single points on that structure. The electrodes are strained onto the film, by amounts and in cells that can differ between members. An alloy is one ordered arrangement. A stack with an electrode of pure Fe, Co or Ni has collinear spin, and any other has no spin, even if it's magnetic. These energies have no measured values to be checked against. Faces of nearly the same energy can have very different barriers, and the search can miss a lower one. Between HfO₂, Hf₀.₅Zr₀.₅O₂ and ZrO₂ on one electrode, beyond the usual shift between those films, 30% of the barriers differed by over 0.25 eV (14% of their mean), and the worst by 2.5 eV, which can reverse the change on switching. So such a difference may come from the face that was found, and not from the film or electrode."], "members": [{"member": "HfO₂", "note": "Its cell has 79 Å², with an electrode strained by up to 2%. The film is reconstructed at the face that the polarisation points towards, which can move a barrier by several tenths of an eV.", "LDA": 0.04, "RPBE": 0.25}, {"member": "Hf₀.₅Zr₀.₅O₂", "note": "Its cell has 79 Å², with an electrode strained by up to 2%. The film is reconstructed at the face that the polarisation points towards, which can move a barrier by several tenths of an eV. It has doubts on the k-mesh.", "r²SCAN+rVV10": 0.08, "PBEsol": 0.05, "LDA": 0.04}, {"member": "ZrO₂", "note": "Its cell has 80 Å², with an electrode strained by up to 3%.", "r²SCAN+rVV10": 0.0, "PBEsol": -0.01, "LDA": -0.04, "RPBE": 0.07}]}, {"quantity": "the energy of the change, with the film polarised upwards, in eV for each atom or OH added, removed or replaced, against the gases' molecules", "methods_and_checks": ["Each is a shorted, periodic stack at 0 K, relaxed in r²SCAN+rVV10 in VASP from one domain, with interfaces that the learned potential PET-MAD proposed. The other methods are single points on that structure. The electrodes are strained onto the film, by amounts and in cells that can differ between members. An alloy is one ordered arrangement. A stack with an electrode of pure Fe, Co or Ni has collinear spin, and any other has no spin, even if it's magnetic. These energies have no measured values to be checked against. Faces of nearly the same energy can have very different barriers, and the search can miss a lower one. Between HfO₂, Hf₀.₅Zr₀.₅O₂ and ZrO₂ on one electrode, beyond the usual shift between those films, 30% of the barriers differed by over 0.25 eV (14% of their mean), and the worst by 2.5 eV, which can reverse the change on switching. So such a difference may come from the face that was found, and not from the film or electrode."], "members": [{"member": "HfO₂", "note": "Its cell has 79 Å², with an electrode strained by up to 2%. The film is reconstructed at the face that the polarisation points towards, which can move a barrier by several tenths of an eV.", "r²SCAN+rVV10": 2.22, "PBEsol": 1.98, "LDA": 2.04, "RPBE": 2.25}, {"member": "Hf₀.₅Zr₀.₅O₂", "note": "Its cell has 79 Å², with an electrode strained by up to 2%. The film is reconstructed at the face that the polarisation points towards, which can move a barrier by several tenths of an eV. It has doubts on the k-mesh.", "r²SCAN+rVV10": 2.11, "PBEsol": 1.9, "LDA": 2.01, "RPBE": 2.01}, {"member": "ZrO₂", "note": "Its cell has 80 Å², with an electrode strained by up to 3%.", "r²SCAN+rVV10": 1.97, "PBEsol": 1.77, "LDA": 1.85, "RPBE": 1.95}], "agreement": {"margin": 0.05, "all methods": {"on_each_member's_sign": {"agree": 3, "disagree": 0}, "on_each_pair's_order": {"agree": 2, "disagree": 0, "too_close_to_tell": 1}}, "PBEsol against r²SCAN+rVV10": {"on_each_member's_sign": {"agree": 3, "disagree": 0}, "on_each_pair's_order": {"agree": 3, "disagree": 0}, "mean_difference": -0.217, "mean_absolute_difference_as_percent_of_the_mean_size": 10.3, "mean_absolute_difference_in_changes_between_members_as_percent_of_their_mean_size": 16.0}, "LDA against r²SCAN+rVV10": {"on_each_member's_sign": {"agree": 3, "disagree": 0}, "on_each_pair's_order": {"agree": 2, "disagree": 0, "too_close_to_tell": 1}, "mean_difference": -0.133, "mean_absolute_difference_as_percent_of_the_mean_size": 6.3, "mean_absolute_difference_in_changes_between_members_as_percent_of_their_mean_size": 32.0}, "RPBE against r²SCAN+rVV10": {"on_each_member's_sign": {"agree": 3, "disagree": 0}, "on_each_pair's_order": {"agree": 3, "disagree": 0}, "mean_difference": -0.03, "mean_absolute_difference_as_percent_of_the_mean_size": 2.4, "mean_absolute_difference_in_changes_between_members_as_percent_of_their_mean_size": 52.0}}}, {"quantity": "the energy of the change, with the film polarised downwards, in eV for each atom or OH added, removed or replaced, against the gases' molecules", "methods_and_checks": ["Each is a shorted, periodic stack at 0 K, relaxed in r²SCAN+rVV10 in VASP from one domain, with interfaces that the learned potential PET-MAD proposed. The other methods are single points on that structure. The electrodes are strained onto the film, by amounts and in cells that can differ between members. An alloy is one ordered arrangement. A stack with an electrode of pure Fe, Co or Ni has collinear spin, and any other has no spin, even if it's magnetic. These energies have no measured values to be checked against. Faces of nearly the same energy can have very different barriers, and the search can miss a lower one. Between HfO₂, Hf₀.₅Zr₀.₅O₂ and ZrO₂ on one electrode, beyond the usual shift between those films, 30% of the barriers differed by over 0.25 eV (14% of their mean), and the worst by 2.5 eV, which can reverse the change on switching. So such a difference may come from the face that was found, and not from the film or electrode."], "members": [{"member": "HfO₂", "note": "Its cell has 79 Å², with an electrode strained by up to 2%. The film is reconstructed at the face that the polarisation points towards, which can move a barrier by several tenths of an eV.", "r²SCAN+rVV10": 1.99, "PBEsol": 1.84, "LDA": 1.98, "RPBE": 1.85}, {"member": "Hf₀.₅Zr₀.₅O₂", "note": "Its cell has 79 Å², with an electrode strained by up to 2%. The film is reconstructed at the face that the polarisation points towards, which can move a barrier by several tenths of an eV. It has doubts on the k-mesh.", "r²SCAN+rVV10": 1.98, "PBEsol": 1.82, "LDA": 1.94, "RPBE": 1.86}, {"member": "ZrO₂", "note": "Its cell has 80 Å², with an electrode strained by up to 3%.", "r²SCAN+rVV10": 1.97, "PBEsol": 1.79, "LDA": 1.92, "RPBE": 1.83}], "agreement": {"margin": 0.05, "all methods": {"on_each_member's_sign": {"agree": 3, "disagree": 0}, "on_each_pair's_order": {"agree": 0, "disagree": 0, "too_close_to_tell": 3}}, "PBEsol against r²SCAN+rVV10": {"on_each_member's_sign": {"agree": 3, "disagree": 0}, "on_each_pair's_order": {"agree": 0, "disagree": 0, "too_close_to_tell": 3}, "mean_difference": -0.163, "mean_absolute_difference_as_percent_of_the_mean_size": 8.2, "mean_absolute_difference_in_changes_between_members_as_percent_of_their_mean_size": null}, "LDA against r²SCAN+rVV10": {"on_each_member's_sign": {"agree": 3, "disagree": 0}, "on_each_pair's_order": {"agree": 0, "disagree": 0, "too_close_to_tell": 3}, "mean_difference": -0.0333, "mean_absolute_difference_as_percent_of_the_mean_size": 1.7, "mean_absolute_difference_in_changes_between_members_as_percent_of_their_mean_size": null}, "RPBE against r²SCAN+rVV10": {"on_each_member's_sign": {"agree": 3, "disagree": 0}, "on_each_pair's_order": {"agree": 0, "disagree": 0, "too_close_to_tell": 3}, "mean_difference": -0.133, "mean_absolute_difference_as_percent_of_the_mean_size": 6.7, "mean_absolute_difference_in_changes_between_members_as_percent_of_their_mean_size": null}}}]}